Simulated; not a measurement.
{"formula": "K2BaNpTe4", "space_group": "P2/m", "property": "orbital make-up of the electronic states", "method": {"name": "r²SCAN+rVV10, with Löwdin's projections of the states", "program": "our DFT code", "known_error": "In our tests on 61 crystals, our DFT code and VASP agreed within 0.05 eV on a centre and 1 point on a share nine times in ten, but another choice of orbitals often changes a share by 10 to 60% of itself, and typically moves a centre by 0.1 eV, or by 0.3 for an early metal's d and 0.7 for a metal's p."}, "notes": ["Our DFT code projects the states on free atoms' orbitals, made orthogonal by Löwdin's method, and our own script averages over energy, so counts and shares are approximate.", "A shell's centre is the mean energy of the middle 80% of its filled states, over all its element's atoms, and its marks are the means around their 10% and 90% points. Its count includes its share of the bonds, so a formally empty shell has one too.", "Energies are from the valence-band top, and states are counted down to −12 eV, or −17 for K 3p, Ba 5p, Np 6d, Te 5s and Te 5p. A shell may have gaps between its marks, so its centre is a mean and needn't be a level. Weight in a distant band can pull a mark far out, and the centre too.", "In reality the 5f states of Np are much changed by spin–orbit coupling and by correlation, which are left out, so their figures are only a rough guide.", "The shares of the highest filled and the lowest empty state are means over any states that are degenerate with them. Those within 0.3 eV can differ, since a flatter band nearby can outweigh that state.", "The rest of the states lies in shells that aren't named, such as most elements' outer s, or in no orbital, as between the atoms. Most metals' empty p shells aren't projected on, so their neighbours' counts and shares take in part of that weight.", "The empty d shell of Ba is projected on for the shares, and not for the counts.", "The d shells of Ba and Np are wide enough to take in part of the neighbours' states, so their weight in the filled states can be too high.", "These states are calculated without spin–orbit coupling, which would split Ba 5p and Te 5p.", "The remaining notes are on the crystal's structure and ground state.", "A partly filled 5f shell has several states in r²SCAN, and a calculation can end in one that is up to 0.1 eV per atom above the lowest, with another gap and another ranking of the magnetic orders.", "The ground state's moments on neptunium are the spins alone, without the orbital moments that spin–orbit coupling brings. The real moments on neptunium, and their order, may be quite different, or they may vanish.", "r²SCAN+rVV10 can choose the wrong magnetic order, or give one to a crystal that really has none."], "caution": "The crystal's structure or ground state is in some doubt; see the notes after the results.", "values": {"filled_shells": {"K 3p": {"electrons_per_atom": 6.0, "centre_eV": -13.66, "lower_mark_eV": -14.1, "upper_mark_eV": -13.2}, "Ba 5p": {"electrons_per_atom": 6.0, "centre_eV": -12.59, "lower_mark_eV": -12.7, "upper_mark_eV": -11.8}, "Np 6d": {"electrons_per_atom": 2.3, "centre_eV": null, "lower_mark_eV": null, "upper_mark_eV": -1.1}, "Np 5f": {"electrons_per_atom": 4.0, "centre_eV": -1.11, "lower_mark_eV": -1.6, "upper_mark_eV": -0.4}, "Te 5s": {"electrons_per_atom": 1.8, "centre_eV": -9.76, "lower_mark_eV": -10.4, "upper_mark_eV": -9.4}, "Te 5p": {"electrons_per_atom": 4.9, "centre_eV": -1.34, "lower_mark_eV": -2.4, "upper_mark_eV": -0.5}}, "shares_within_0.3_eV_of_the_valence_band_top_percent": {"Te 5p": 72, "Np 5f": 22, "Ba 5d": 3, "Np 6d": 1, "the rest": 3}, "shares_within_0.3_eV_of_the_conduction_band_bottom_percent": {"Np 5f": 76, "Te 5p": 19, "Np 6d": 2, "Ba 5d": 1, "the rest": 2}, "shares_of_the_highest_filled_state_percent": {"Te 5p": 66, "Np 5f": 31, "the rest": 2}, "shares_of_the_lowest_empty_state_percent": {"Np 5f": 83, "Te 5p": 13, "Ba 5d": 2, "the rest": 2}}, "structure": {"cell": {"a": 8.407, "b": 4.682, "c": 8.406, "beta": 108.12}, "sites": [["K", "1a", 0, 0, 0], ["K", "1e", 0.5, 0.5, 0], ["Ba", "1f", 0, 0.5, 0.5], ["Np", "1g", 0.5, 0, 0.5], ["Te", "2m", 0.2749, 0, 0.722], ["Te", "2n", 0.2866, 0.5, 0.2876]], "relaxed_in": "r²SCAN+rVV10", "starting_structure": "a calculated one from the Alexandria database"}, "ground_state": {"method": "r²SCAN+rVV10", "program": "our DFT code", "energy_above_hull_meV_per_atom": 65, "magnetic_order": "antiferromagnetic"}, "notes_on_the_results": {"notes": ["Part of Np 6d lies far down, among the s bands, which pull its lower mark down to −9.8 eV, and can pull its centre too, which comes out at −2.69 eV, so neither is given as a value.", "The highest energy at which K 3p holds most of the states is −13.15 eV, and the next band begins 0.35 eV above that. The highest energy at which Ba 5p holds most of the states is −12.40 eV, and the next band begins 1.90 eV above that.", "The remaining notes are on the crystal's structure and ground state.", "In r²SCAN+rVV10, a gap as narrow as this crystal's is often half the real one, or less."]}, "run_times": {"this_property": ["Our DFT code, r²SCAN+rVV10 single point with density of states, 2 runs (16 atoms, 72 k-points, 336-point k-mesh for the density of states, spin-polarised): 2.3 to 8.2 min each on 16 vCPUs.", "Of these, the runs added for the analysis of the shells (methods run: r²SCAN+rVV10) used 37 vCPU-minutes.", "Of these, the runs added for the analysis of the band edges (methods run: r²SCAN+rVV10) used 2.2 vCPU-hours.", "A calculation may also rest on runs that weren't added for it."]}}